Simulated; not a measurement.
{"formula": "CaYb(CN2)I2", "space_group": "Cm", "property": "Bader charges", "method": {"name": "r²SCAN+rVV10, with Bader's analysis of the density", "program": "our DFT code", "known_error": "In our tests on over 100 crystals, our DFT code's and VASP's mean charges of an element differed by 0.01 e in the median, and by about 0.3 e at most, in perchlorates, where our DFT code's match a calculation with all the electrons."}, "notes": ["A Bader charge is not an oxidation state: in a salt it's usually smaller, and in an alloy it also counts how the atoms share the space.", "Our own script averages the atoms' charges, and gives any maximum of the density on a bond between two like atoms of a non-metal or metalloid to those atoms.", "The values leave out spin–orbit coupling.", "The remaining notes are on the crystal's structure and ground state.", "r²SCAN binds trivalent Yb too weakly, by about 0.6 eV for each Yb atom beyond its usual error, and divalent YbCl₂ by 0.4, in our tests against measurement.", "r²SCAN puts ytterbium's filled 4f states too high, so the real gap may be much wider than r²SCAN's.", "With spin–orbit coupling a gap in r²SCAN+rVV10 is usually too narrow, so it needn't be nearer the real one than the gap without."], "values": {"mean_charges_e": {"Ca": 1.56, "Yb": 1.58, "C": 1.71, "N": -1.67, "I": -0.75}, "mean_basin_volumes_Å3": {"Ca": 13.8, "Yb": 17.1, "C": 6.6, "N": 17.0, "I": 51.4}}, "structure": {"cell": {"a": 9.236, "b": 4.073, "c": 9.376, "beta": 95.95}, "sites": [["Ca", "2a", 0, 0, 0], ["Yb", "2a", 0.3795, 0, 0.675], ["C", "2a", 0.6893, 0, 0.8358], ["N", "2a", 0.5664, 0, 0.8751], ["N", "2a", 0.8125, 0, 0.7968], ["I", "2a", 0.063, 0, 0.5126], ["I", "2a", 0.3168, 0, 0.1638]], "relaxed_in": "r²SCAN+rVV10", "starting_structure": "a calculated one from the Open Quantum Materials Database"}, "ground_state": {"method": "r²SCAN+rVV10", "program": "our DFT code", "energy_above_hull_meV_per_atom": 23, "magnetic_order": "none"}, "run_times": {"this_property": ["Our DFT code, r²SCAN+rVV10 single point with Bader charges (7 atoms, 243 k-points): 54 s on 4 vCPUs (Intel Xeon)."]}}